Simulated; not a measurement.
{"formula": "La2PdGa7", "space_group": "P4mm", "property": "relaxed structure and formation energy", "method": {"name": "r²SCAN", "program": "dft", "known_error": "On alloys and other crystals with few anions or none in our tests, it missed measured formation enthalpies by 0.05 eV per atom and volumes by 1.5% on average. Its competing phases and elements may have used one too. Put on one zero, their energies agreed within 0.13 meV per atom in nine of ten, but about one magnetic run in fifty ended in another state."}, "notes": ["A learned potential took the relaxation's first steps, and DFT finished it. No distortion of lower symmetry was looked for, except any that an order of spins or orbitals brings, so the crystal may be unstable against one.", "The hull is built from a list of measured and predicted phases of these elements, in the same method. Most of those were relaxed by a learned potential and then loosely by DFT, which in a few left the potential's cell as it was.", "In our tests the cohesive energies of 22 transition metals missed by 0.4 eV per atom on average, and a compound carries its elements' errors in proportion.", "The states at the Fermi level are averaged over about 0.1 eV.", "A label such as La1 counts that element's sites, in the structure's order.", "The formation energy is relative to double hcp La, fcc Pd (ferromagnetic in r²SCAN, unlike the real metal; the moments lower that metal by about 10 meV per Pd atom) and α-Ga.", "Our list of phases has no other structure of this formula, so none was compared."], "structure": {"cell": {"a": 4.384, "c": 10.483}, "sites": [["La", "1a", 0, 0, 0], ["La", "1b", 0.5, 0.5, 0.4941], ["Pd", "1a", 0, 0, 0.3579], ["Ga", "1a", 0, 0, 0.5933], ["Ga", "1b", 0.5, 0.5, 0.1039], ["Ga", "1b", 0.5, 0.5, 0.8674], ["Ga", "2c", 0.5, 0, 0.2438], ["Ga", "2c", 0.5, 0, 0.7372]], "relaxed_in": "r²SCAN", "before_relaxation": {"source": "a guess, made by putting other elements into another crystal's structure, and relaxing or resizing it with learned potentials", "space_group": "P4mm", "cell": {"a": 4.358, "c": 10.52}, "sites": [["La", "1a", 0, 0, 0], ["La", "1b", 0.5, 0.5, 0.4892], ["Pd", "1a", 0, 0, 0.3608], ["Ga", "1a", 0, 0, 0.5968], ["Ga", "1b", 0.5, 0.5, 0.1026], ["Ga", "1b", 0.5, 0.5, 0.8692], ["Ga", "2c", 0.5, 0, 0.2426], ["Ga", "2c", 0.5, 0, 0.7368]]}}, "values": {"formation_energy_eV_per_atom": -0.705, "energy_above_hull_meV_per_atom": 0, "cohesive_energy_eV_per_atom": 3.89, "band_gap_eV": 0.0, "states_at_fermi_level_per_eV_per_atom": 0.27, "unenhanced_sommerfeld_coefficient_mJ_per_K2_per_mol_of_atoms": 0.64, "density_g_per_cm3": 7.19, "volume_Å3_per_atom": 20.15, "magnetic_order": "none", "dimensions_of_bonding": 3, "is_polar": true, "nearest_neighbours_Å": {"Pd–Ga": 2.47, "Ga–Ga": 2.48, "La–Ga": 3.27}, "neighbours": {"La1": "16 Ga at 3.29 to 3.52 Å", "La2": "12 Ga (4 at 3.27, 4 at 3.36 and 4 at 3.42 Å) and 4 Pd at 3.41 Å", "Pd": "5 Ga (1 at 2.47 and 4 at 2.50 Å) and 4 La at 3.41 Å", "Ga1": "1 Pd at 2.47 Å, 4 Ga at 2.66 Å and 4 La at 3.27 Å", "Ga2": "5 Ga (1 at 2.48 and 4 at 2.64 Å) and 4 La at 3.29 Å", "Ga3": "5 Ga (1 at 2.48 and 4 at 2.58 Å) and 4 La at 3.40 Å", "Ga4": "2 Pd at 2.50 Å, 6 Ga (2 at 2.64 and 4 at 3.10 Å) and 4 La (2 at 3.37 and 2 at 3.42 Å)", "Ga5": "8 Ga (2 at 2.58, 2 at 2.66 and 4 at 3.10 Å) and 4 La (2 at 3.36 and 2 at 3.52 Å) [distorted cuboctahedron]"}, "lowest_mixture_of_other_formulas": [{"formula": "La2PdGa10", "space_group": "I4/mmm", "share_of_atoms": 0.4, "formation_energy_eV_per_atom": -0.587, "structure_is_by_analogy": true}, {"formula": "LaPdGa3", "space_group": "Cmcm", "share_of_atoms": 0.346, "formation_energy_eV_per_atom": -0.816, "structure_is_by_analogy": true}, {"formula": "La3Ga8", "space_group": "Immm", "share_of_atoms": 0.254, "formation_energy_eV_per_atom": -0.727, "structure_is_from": "Alexandria"}], "energy_above_that_mixture_meV_per_atom": -3}, "notes_on_the_results": {"notes": ["The relaxed crystal is itself among the listed phases, one built by analogy with a form of Ce₂PdGa₇.", "No lower state came from starting with parallel or opposed spins."]}, "run_times": {"relaxation_and_ground_state": ["The learned potential PET-MAD, first guess at the structure, which DFT may not use (10 atoms): 15 s on 4 vCPUs (AMD EPYC).", "r²SCAN single point, 8 runs (10 atoms): from 10 s (192 k-points, light settings) to 32 s (432 k-points) on 4 vCPUs (AMD EPYC), summing to 2.9 min.", "r²SCAN single point, 4 runs (20 atoms, spin-polarised, light settings): from 24 s (98 k-points) to 36 s (96 k-points) on 16 vCPUs (AMD EPYC), summing to 2.0 min.", "r²SCAN relaxation, 2 runs (10 atoms, 5 steps): 15 s (196 k-points) and 27 s (432 k-points) on 16 vCPUs.", "r²SCAN single point with band energies (10 atoms, 256 k-points, bands at 115 k-points): 19 s on 16 vCPUs (AMD EPYC).", "Together these used 60 vCPU-minutes."]}}